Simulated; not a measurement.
{"formula": "La3PS2", "space_group": "P-3m1", "property": "optical response and colour of a metal", "method": {"name": "r²SCAN+rVV10", "program": "dft", "known_error": "In our tests on 21 metals, its reflectance near 633 nm missed the measured one by 4 percentage points in the median, but by 19 to 28 in copper, TiN and AuAl₂, and in an earlier test by 38 in VN."}, "notes": ["The spectrum is that of independent particles, without local fields or spin–orbit coupling. The free electrons' damping isn't calculated, but taken as 0.1 eV. The transitions between bands are smeared by 0.1 eV, and their lifetimes, which would smooth peaks and dips, are left out.", "A reflectance is a flat surface's at normal incidence, and the colour is that of its mirror reflection in daylight. They and ε are means over polarisations. The film is free-standing and has that mean ε, and the sunlight is AM1.5G. The sphere is far smaller than the wavelength, and a value for a range is a mean over photon energy. The dip is the lowest clear local minimum from 390 to 750 nm, and its place is only rough.", "r²SCAN+rVV10 misplaces the f levels of La, so the transitions from or to them are unreliable.", "The lowest plasmon is taken as the first energy at which ε₁ rises through zero with an ε₂ under 2, or under 5 if that zero is sharp. The strongest peak of energy loss can lie far higher."], "caution": "The crystal's structure or ground state is in some doubt; see the notes after the results.", "structure": {"cell": {"a": 4.196, "c": 10.247}, "sites": [["La", "1a", 0, 0, 0], ["La", "2d", "1/3", "2/3", 0.3349], ["P", "1b", 0, 0, 0.5], ["S", "2d", "1/3", "2/3", 0.8368]], "relaxed_in": "r²SCAN+rVV10", "starting_structure": "a calculated one from the Open Quantum Materials Database"}, "values": {"unscreened_plasma_energy_of_free_electrons_eV": 4.53, "polarisation_of_plasmon_and_onset": "none, as they are those of the mean ε", "lowest_plasmon_eV": 1.78, "interband_onset_eV": null, "width_of_clear_window_above_plasmon_eV": 0.05, "reflectance_percent": {"450 nm": 23, "550 nm": 16, "633 nm": 7, "650 nm": 7}, "permittivity_at_633_nm": {"ε1": 1.8, "ε2": 1.4}, "dip_in_reflectance": {"wavelength_nm": 640, "reflectance_percent": 7}, "interband_ε2": {"0.5 eV": 7.1, "0.75 eV": 1.8, "1 eV": 1.0, "1.25 eV": 0.75, "1.5 eV": 0.63, "2 eV": 1.2, "3 eV": 4.2, "5 eV": 5.2}, "colour_CIELAB": {"L*": 45, "a*": -10, "b*": -16, "C*": 19}, "sunlight_absorbed_by_an_opaque_piece_percent": 50, "daylight_through_a_10_nm_film_percent": 76, "width_of_hyperbolic_range_eV": 0.0, "absorption_of_a_small_sphere_in_water_um2_per_um3": {"400 to 700 nm": 13, "700 to 1350 nm": 31}, "mean_interband_ε2_from_800_to_2500_nm": 1.6}, "ground_state": {"method": "r²SCAN+rVV10", "program": "dft", "energy_above_hull_meV_per_atom": 13, "magnetic_order": "none"}, "notes_on_the_results": {"notes": ["With the transitions between bands, the lowest plasmon lies at 1.78 eV, where the mean ε₁ rises through zero and ε₂, with the free electrons' part, is 1.3. By axis, the lowest plasmons are: 1.76 eV across c and 1.81 eV along c.", "Up to 8 eV, the mean ε₂ of the transitions between bands has local peaks of 4.8 at 2.8 eV, 8.1 at 4.5 eV and 8.4 at 6.0 eV. It is already over 1 at 0.3 eV, the lowest energy that is looked at, so no onset is given. But it falls under 1 higher up. Counting only energies below 5 eV, it stays there longest from 1.01 eV, and that stretch ends at 1.83 eV. It stays under 1 from the plasmon up to 1.83 eV, which is a clear window of 0.05 eV, less than the transitions are smeared by.", "Between 0.5 and 5 eV, a small sphere of it in water absorbs with its most prominent peak at 1.52 eV, where its cross-section for each volume is 128 μm² per μm³ and ε is −3.3 + 1.2i for the polarisation that absorbs most. The sphere's plasmon needs ε₁ near −3.5 and a small ε₂.", "From 7.16 eV to 7.70 eV, ε₁ is negative for one polarisation and positive for another, and that is the widest of several such stretches. But to count as hyperbolic it has to be larger in size than ε₂ in both, and no such range is 0.05 eV wide. Within that stretch it comes nearest at 7.52 eV, where ε is −0.47 + 6.7i across c and 0.42 + 6.5i along c.", "The remaining notes are on the crystal's structure and ground state.", "The crystal lies 13 meV per atom above another structure of this formula, one from Alexandria in space group Immm."]}, "run_times": {"this_property": ["r²SCAN+rVV10 single point with independent-particle optics (6 atoms, 540 k-points, 106 bands, k·p interpolation between the k-points): 55 s on 4 vCPUs (AMD EPYC)."]}}